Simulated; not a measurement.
{"step": "CCHCCHCO* → CHCCHC* + CO*", "face": "Ir(111)", "about": "Part of a network of reactions for the thermal atomic layer deposition of Ir on itself. The slab was cut from the crystal at rev-vdW-DF2's lattice (a = 3.859 Å), and is 11.1 Å thick, with its lowest 67% of atoms held. In rev-vdW-DF2's tests of this slab with Cl, CO and an adatom, a finer k-mesh than the energies' moved an energy of adsorption by up to 0.02 eV (1.0%), a wider cell (where the site was the same) by 0.05 eV (2.3%), and more held layers by 0.06 eV (2.9%), where the percentages are of those energies' mean size.", "method": "Plane-wave PAW DFT in our DFT code. rev-vdW-DF2 made the structures and vibrations, from starts that learned potentials proposed, and r²SCAN+rVV10, optB88-vdW and RPBE are single points on those structures. optB88-vdW is close kin to rev-vdW-DF2, so their agreement shows little, and RPBE has no dispersion, so it binds large fragments too weakly. A star marks what is adsorbed. Each fragment is alone in its cell on a clean face, where a film that grows is crowded and rough. Energies are electronic, with no zero-point energy unless they say so. The slab is Ir96, with its lowest 64 atoms held, in a cell of 1.03 nm² by 27.5 Å, with a dipole correction. Its k-mesh is 2×2 shifted for structures and 3×3 shifted for energies, which are extrapolated from a Gaussian smearing of 0.2 eV. Each energy had a search for lower electronic states. rev-vdW-DF2's also tested for a magnet, and the other methods have spin only where it found one. Wavenumbers are with the slab held still, so by the reduced mass the stretch of a bond to one of its atoms is too low, by up to about half where that atom is much the lighter. Reactants and products are each at their lowest found, and apart, from runs that aren't among those timed here. Atoms count as bonded within 1.22 times the sum of their covalent radii plus 0.1 Å, and hollows of different stacking aren't told apart.", "search": "The learned potential PET-MAD began 18 scans and 40 guesses with the bonds half made, and refined the lowest, which it also tried at 24 other places. Another learned potential climbed from 32 copies of the lowest tops. DFT tried 3 of the lowest paths, and a lower one may exist. Moves between sites and conformers are taken to be faster than the step. One calculator jumped between all these structures, which is the likely cause of any warning on its trajectory's energy.", "known_errors": ["Against 15 barriers of small molecules on Ru, Rh, Ir and NiAl, derived from measurements (three are those of functionals that match molecular beams, one of them RPBE), the mean absolute error was 0.41 eV (46% of the mean size) in rev-vdW-DF2, 0.50 (55%) in r²SCAN+rVV10, 0.35 (39%) in optB88-vdW and 0.16 (18%) in RPBE. On average rev-vdW-DF2 put the 7 from the gas 0.56 eV (77%) too low, the 5 splittings on the surface 0.29 eV (31%) too low and the 3 recombinations 0.28 eV (22%) too high. In rev-vdW-DF2, 29 differences between them of over 0.2 eV (0.87 on average) were 58% off, and 86% had the right sign. So rev-vdW-DF2 missed our pass mark (0.2 eV and 25%, with differences under 50% off and 85% right in sign). RPBE met it. Trends between faces are barely tested. No measured case had a halogen, a precursor or a large ligand, or was on Mo or a silicide.", "A random 162 steps were searched again on PET-MAD alone, about three times as hard and from another seed. In rev-vdW-DF2 its top was over 0.1 eV lower (about 14% of a typical barrier) in 24, and that much higher in 11. Only 10 of the lower ones were converged saddles that lead to the products, and those were at most 0.5 eV lower.", "As a test of the program alone, VASP made r²SCAN+rVV10 single points on the same structures for 1099 steps of smaller fragments without spin. Its barriers differed from our DFT code's by a mean 0.004 eV (0.6% of their mean size), and by at most 0.03."], "outcome": "The top is a saddle that was converged on DFT's forces, with a negative curvature along its mode. DFT relaxations from its two sides gave the structures before and after it. Those could stop at 0.05 eV/Å, so either may be a shelf and no true minimum.", "top_above_the_reactants_eV": {"rev-vdW-DF2": 0.72, "r²SCAN+rVV10": 0.75, "optB88-vdW": 0.72, "RPBE": 0.74, "range": "0.03 eV, 4% of their mean size (0.03 eV without RPBE)"}, "reaction_energy_eV": {"rev-vdW-DF2": -0.67, "r²SCAN+rVV10": -0.83, "optB88-vdW": -0.64, "RPBE": -0.75, "range": "0.19 eV, 26% of their mean size (0.19 eV without RPBE)", "signs": "agree"}, "rates": {"about": "By transition-state theory, at kT/h over the highest in free energy of the top and the two sides, with no tunnelling, diffusion or count of equivalent paths. Where two fragments meet, a constant is per site, and is to be multiplied by both coverages. The adsorbate's atoms vibrate harmonically on a rigid slab, with imaginary modes and those under 50 cm⁻¹ raised to that, which understates the entropy of what is loosely bound.", "°C": [200, 300, 400], "forward": {"rev-vdW-DF2_zero_point_change_to_the_top_eV": -0.08, "rev-vdW-DF2_prefactor_over_the_top_at_300_°C_per_s": "1.9e+13", "log10_rate_constant_per_s": {"rev-vdW-DF2": [6.3, 7.6, 8.5], "r²SCAN+rVV10": [6.1, 7.4, 8.4], "optB88-vdW": [6.3, 7.6, 8.5], "RPBE": [6.2, 7.5, 8.4], "range": [0.2, 0.2, 0.1], "range_without_RPBE": [0.2, 0.2, 0.1]}}, "backward": {"rev-vdW-DF2_zero_point_change_to_the_top_eV": -0.05, "rev-vdW-DF2_prefactor_over_the_top_at_300_°C_per_s": "3.6e+12", "log10_rate_constant_per_s": {"rev-vdW-DF2": [-1.8, 0.7, 2.5], "r²SCAN+rVV10": [-3.7, -0.9, 1.1], "optB88-vdW": [-1.5, 1.0, 2.8], "RPBE": [-2.8, -0.1, 1.8], "range": [2.2, 1.9, 1.7], "range_without_RPBE": [2.2, 1.9, 1.7]}}}, "in_rev-vdW-DF2": {"apart": {"CCHCCHCO*": "C to 3 Ir; C to 1 Ir (×3); C to 2 Ir", "CHCCHC*": "C to 3 Ir; C to 1 Ir; C to 2 Ir (×2)", "CO*": "C to 1 Ir"}, "along_the_path": {"before": {"eV_against_the_top_on_the_structures_mesh": -0.67, "parting_C5–C7_Å": 1.51, "bonded": "C to 3 Ir; C to 1 Ir (×3); C to 2 Ir"}, "top": {"eV_against_the_top_on_the_structures_mesh": 0.0, "parting_C5–C7_Å": 2.01, "bonded": "C to 3 Ir; C to 1 Ir (×3); C to 2 Ir"}, "after": {"eV_against_the_top_on_the_structures_mesh": -1.03, "parting_C5–C7_Å": 2.94, "bonded": "C to 3 Ir; C to 1 Ir (×2); C to 2 Ir (×2)"}}, "at_the_top": {"bonds_to_the_slab_Å": {"C1–Ir(s)": [1.98, 2.04, 2.11], "C2–Ir(s)": [2.2], "C4–Ir(s)": [2.06, 2.34], "C5–Ir(s)": [2.04], "C7–Ir(s)": [1.94]}, "own_bonds_Å": {"C1–C2": 1.45, "C2–H3": 1.09, "C2–C4": 1.46, "C4–C5": 1.43, "C5–H6": 1.1, "C7–O8": 1.17}, "bader_charge_e": -0.73, "bader_charges_e": {"C1": -0.37, "C2": -0.05, "H3": 0.09, "C4": -0.18, "C5": -0.16, "H6": 0.09, "C7": 0.93, "O8": -1.08}, "work_function_eV": {"clean": 5.75, "with_it": 5.37}, "d_band_centre_of_the_bonded_atoms_when_clean_eV": -2.13, "largest_move_of_a_slab_atom_Å": 0.17, "wavenumbers_cm-1": "625i 57 132 255 292 341 395 431 458 484 487 533 588 615 779 838 978 1045 1113 1196 1266 1840 3011 3047", "structure_Å": "C1 0.00 0.00 1.28; C2 -0.86 -0.84 2.10; H3 -1.46 -0.43 2.92; C4 -1.01 -2.22 1.68; C5 -2.11 -3.07 2.00; H6 -2.70 -3.01 2.92; C7 -1.50 -4.98 2.07; O8 -1.35 -5.32 3.19; Ir(s) -1.57 -0.66 0.03; Ir(s) -0.11 1.70 0.15; Ir(s) 1.37 -0.71 0.05; Ir(s) -0.02 -3.02 0.06; Ir(s) -2.92 -3.07 0.13; Ir(s) -1.46 -5.41 0.17"}}, "run_times": ["a search for a fragment's poses with the learned potential PET-MAD (104 atoms): 839 s on 16 vCPUs (AMD EPYC).", "a search for a step's saddles with the learned potential PET-MAD (104 atoms): 1,280 s on 16 vCPUs (AMD EPYC).", "rev-vdW-DF2 search for a saddle and its ends in our DFT code, with the learned potential PET-MAD choosing the steps, 2 runs (104 atoms): 842 to 1,050 s each on 16 vCPUs (AMD EPYC).", "rev-vdW-DF2 relaxation of a slab in our DFT code (96 atoms): 58 s on 16 vCPUs (AMD EPYC).", "rev-vdW-DF2 single point on a slab in our DFT code, with a search for lower electronic states, 3 runs (96 to 104 atoms): 30 to 657 s each on 16 vCPUs (AMD EPYC).", "r²SCAN+rVV10 single point on a slab in our DFT code, with a search for lower electronic states, 2 runs (96 to 104 atoms): 206 to 310 s each on 16 vCPUs (AMD EPYC).", "optB88-vdW single point on a slab in our DFT code, with a search for lower electronic states, 2 runs (96 to 104 atoms): 52 to 92 s each on 16 vCPUs (AMD EPYC).", "RPBE single point on a slab in our DFT code, with a search for lower electronic states, 2 runs (96 to 104 atoms): 39 to 73 s each on 16 vCPUs (AMD EPYC).", "searches for saddles and their ends with a learned potential, and not DFT (104 atoms): 25 s on one shared H100.", "rev-vdW-DF2 force constants of an adsorbate by finite differences in our DFT code, 2 runs (104 atoms): 600 to 696 s each on 16 vCPUs (AMD EPYC)."]}